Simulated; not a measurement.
{"title": "HCl turning OH into H₂O, on bare monoclinic ZrO₂(-111) (after 1 HCl)", "sort": "an anion's removal by an acid", "process": "chemical etching, by neutral molecules or atoms in a vacuum, with no ions, light or solvent", "equation": "*Zr + *OH + HCl(g) → *Zr–Cl + H₂O(g)", "notation": "A star marks an atom that is bound to the rest of the solid, a dot a dangling bond, and (g) one molecule or atom in the gas. A cation is written with every halogen that touches it, shared ones included, and without its other anions, so that isn't its valence.", "surface": "bare monoclinic ZrO₂(-111). The surface had already been through *Zr + *O + HCl(g) → *Zr–Cl + *O–H. Each earlier step gave the lowest such product that a search found, whatever its barrier.", "molecules": ["HCl, hydrogen chloride"], "series": [{"series": "A molecule parts over two of the surface's atoms (the etchant: HCl; the proton's relay: none; the earlier steps: 1 × HCl on one anion; the atoms to which its halves are drawn: a cation and OH)", "what_changes": "the surface and its site", "here": "bare monoclinic ZrO₂(-111); Zr and OH"}, {"series": "A molecule parts over two of the surface's atoms (the etchant: HX; the proton's relay: none; the surface: bare monoclinic ZrO₂(-111); the earlier steps: 1 × HX on one O; the atoms to which its halves are drawn: Zr and OH)", "what_changes": "the halogen X", "here": "Cl"}], "method": {"slab": "The slab was cut from the bulk crystal, with 3 trilayers, of which the lowest is held. Its back is bare and relaxed. For this record DFT relaxed all but the 36 held atoms of the slab's 110 (Zr₃₆HO₇₂Cl), in a periodic cell of 11.97 by 12.18 Å at 114° (1.33 nm²) that is 25 Å high.", "dft": "Plane-wave PAW DFT, with a cutoff of 540 eV (around which the plane waves fade out), the Γ point alone, Gaussian smearing of 0.01 eV and a dipole correction. Each gas is one molecule in a box, at the same cutoff. Structures were converged on r²SCAN+rVV10's own forces, to 0.03 eV/Å unless a doubt says otherwise, by our optimiser, in which a learned potential only chooses the next point. Each energy is then a single point with a search for lower electronic states, magnetic ones included. The values in HSE06-D3(BJ), rev-vdW-DF2, RPBE and ωB97M-V are such single points on r²SCAN+rVV10's structures, and not those methods' own minima or saddles. RPBE has no dispersion term, so can put a state that dispersion binds, as it does a large adsorbed molecule, far too high.", "search": "Paths were searched with the potential PET-MAD (PET-MAD-S 1.6, learned from r²SCAN without spin), with D3(BJ) added. From 3 choices of reacting atoms it relaxed 80 poses with the bonds half made, tried to climb from 3 of them to saddles, and drove the bonds from 10 other starts, and found 10 paths, repeats included. The choices were of these sorts: over two bonded atoms; over two atoms that aren't bonded. One of the lowest paths was then tried in DFT. Each saddle has a negative curvature in DFT, and was followed down on both sides. A lower path, or another reaction altogether, may exist. Any barrier between the gas and the path's start wasn't searched for in DFT. Beside those counts, a second search from 23 new starts, with another learned potential, offered DFT two further paths. The path that is given came from it. The lowest product was also sought by a second search, from new starts. DFT also relaxed an adsorbed form that an earlier search had met on this surface, for this step or another. That gave the adsorbed complex. DFT also relaxed another form of the surface before the step, which a separate search for this surface's adsorbed forms had reached.", "zero_point_terms": "They are harmonic, from the vibrations of 11 atoms at and around the reacting bonds, with all the others held.", "warnings": "The optimiser's points go through the program's interface for dynamics, which can warn of a trajectory's energy whenever the search jumps to an unrelated structure. A real change of electronic state at a given structure shows against its single point, and is then listed as a doubt."}, "known_errors": ["This sort of step hasn't been checked against measurements. Where 17 saddles from the same search were set against experiments, mostly for small molecules on silicon and metals, r²SCAN+rVV10's energy from the gas was off by 0.38 eV on average (70% of their mean size), and too low in 16.", "In a random 44 steps with a whole barrier, a harder search from another seed moved that by a mean 0.04 eV (3%), and lowered no highest saddle by over 0.05 eV, but in two it found only a barrier 0.3 or 0.5 eV (5 or 48%) higher. Of eight with a partial or stray path, it lowered one by 1.05 eV (75% of those barriers' mean). Of 11 with no barrier, it gave a saddle in one. ", "Energies are electronic ones, extrapolated to no smearing, with no zero-point, thermal or entropy terms and no spin–orbit coupling. They hold for this slab and coverage, and the slab's size wasn't varied for this case.", "A surface that earlier steps prepared may not be in its lowest form. "], "doubts": ["Some of these results are doubtful; see the notes after them."], "reacting_bonds": {"mechanism_searched": "The molecule's Cl goes to Zr. Its H goes to OH, which leaves as H₂O.", "site_and_mechanism": "over two bonded atoms", "bonds_to_form": ["Zr99–Cl111", "O106–H112"], "bonds_to_break": ["Cl111–H112"], "bonds_free_to_break_or_stay": ["O106–Zr82", "O106–Zr99"]}, "outcome": "One saddle was found on the path. The step's largest rise is from the path's end to the products apart. Once what leaves is taken away, Cl109 moves by 1.9 Å and bonds to Zr98. No path with both motions was calculated, and one may rise higher.", "values": [{"quantity": "barrier", "definition": "The energy of the saddle less that of the adsorbed complex. The path itself starts 0.33 eV above the latter, and no barrier between those two was calculated.", "eV": {"r²SCAN+rVV10": 0.34, "HSE06-D3(BJ)": 0.33, "rev-vdW-DF2": 0.33, "RPBE": 0.28, "ωB97M-V": 0.27}, "agreement": "The slab's 4 methods with dispersion span 0.07 eV, or 21% of r²SCAN+rVV10's value.", "zero_point_term_to_add_eV": {"r²SCAN+rVV10": 0.01}}, {"quantity": "saddle's energy from the gas", "definition": "The energy of the saddle less that of the reactants apart. It's negative where the saddle lies below the gas's level.", "eV": {"r²SCAN+rVV10": -0.44, "HSE06-D3(BJ)": -0.44, "rev-vdW-DF2": -0.35, "RPBE": 0.08, "ωB97M-V": -0.39}, "agreement": "The slab's 4 methods with dispersion agree on the sign, and span 0.09 eV, or 20% of r²SCAN+rVV10's value. RPBE, without dispersion, has the opposite sign to r²SCAN+rVV10.", "zero_point_term_to_add_eV": {"r²SCAN+rVV10": 0.05}}, {"quantity": "reverse barrier", "definition": "The energy of the saddle less that of the path's end.", "eV": {"r²SCAN+rVV10": 0.52, "HSE06-D3(BJ)": 0.57, "rev-vdW-DF2": 0.45, "RPBE": 0.37, "ωB97M-V": 0.48}, "agreement": "The slab's 4 methods with dispersion span 0.12 eV, or 23% of r²SCAN+rVV10's value.", "zero_point_term_to_add_eV": {"r²SCAN+rVV10": -0.11}}, {"quantity": "largest rise", "definition": "Each method's own largest rise from one state to a later one, between the reactants and the products, among the states that it calculated. In r²SCAN+rVV10 it's from the path's end to the products apart.", "eV": {"r²SCAN+rVV10": 0.65, "HSE06-D3(BJ)": 0.62, "rev-vdW-DF2": 0.56, "RPBE": 0.28, "ωB97M-V": 0.55}, "agreement": "The slab's 4 methods with dispersion span 0.10 eV, or 15% of r²SCAN+rVV10's value.", "zero_point_term_to_add_eV": {"r²SCAN+rVV10": -0.11}}, {"quantity": "adsorption energy", "definition": "The energy of the adsorbed complex less that of the reactants apart. It's negative where the gas binds, before it reacts. Only places near the reacting sites were searched.", "eV": {"r²SCAN+rVV10": -0.78, "HSE06-D3(BJ)": -0.77, "rev-vdW-DF2": -0.69, "RPBE": -0.2, "ωB97M-V": -0.66}, "agreement": "The slab's 4 methods with dispersion agree on the sign, and span 0.12 eV, or 15% of r²SCAN+rVV10's value. RPBE, without dispersion, has the same sign as r²SCAN+rVV10.", "zero_point_term_to_add_eV": {"r²SCAN+rVV10": 0.03}}, {"quantity": "reaction energy", "definition": "The energy of the products apart less that of the reactants apart. It's negative where the step releases energy. The surface after was relaxed from this path's end, and may not be in its lowest form.", "eV": {"r²SCAN+rVV10": -0.31, "HSE06-D3(BJ)": -0.39, "rev-vdW-DF2": -0.24, "RPBE": -0.1, "ωB97M-V": -0.32}, "agreement": "The slab's 4 methods with dispersion agree on the sign, and span 0.15 eV, or 48% of r²SCAN+rVV10's value. RPBE, without dispersion, has the same sign as r²SCAN+rVV10.", "zero_point_term_to_add_eV": {"r²SCAN+rVV10": 0.04}}, {"quantity": "reaction energy to the lowest product found"}, {"quantity": "reaction energy before anything leaves", "definition": "The energy of the path's end less that of the reactants apart.", "eV": {"r²SCAN+rVV10": -0.96, "HSE06-D3(BJ)": -1.01, "rev-vdW-DF2": -0.8, "RPBE": -0.29, "ωB97M-V": -0.87}, "agreement": "The slab's 4 methods with dispersion agree on the sign, and span 0.21 eV, or 22% of r²SCAN+rVV10's value. RPBE, without dispersion, has the same sign as r²SCAN+rVV10.", "zero_point_term_to_add_eV": {"r²SCAN+rVV10": 0.16}}, {"quantity": "desorption energy of what leaves", "definition": "The energy of the products apart less that of the path's end. It includes the surface's relaxation afterwards, and no barrier to it was searched for.", "eV": {"r²SCAN+rVV10": 0.65, "HSE06-D3(BJ)": 0.62, "rev-vdW-DF2": 0.56, "RPBE": 0.19, "ωB97M-V": 0.55}, "agreement": "The slab's 4 methods with dispersion agree on the sign, and span 0.10 eV, or 15% of r²SCAN+rVV10's value. RPBE, without dispersion, has the same sign as r²SCAN+rVV10.", "zero_point_term_to_add_eV": {"r²SCAN+rVV10": -0.11}}, {"quantity": "reaction energy, from a lower form of the surface", "definition": "The reaction energy to the lowest product found, but counted from another form of the surface before the step, which lies 0.09 eV lower in r²SCAN+rVV10 (with Zr90–Cl109 formed, and Zr88–Cl109 parted). This case's series take this value.", "eV": {"r²SCAN+rVV10": -0.29, "HSE06-D3(BJ)": -0.43, "rev-vdW-DF2": -0.25, "RPBE": -0.2, "ωB97M-V": -0.29}, "agreement": "The slab's 4 methods with dispersion agree on the sign, and span 0.18 eV, or 62% of r²SCAN+rVV10's value. RPBE, without dispersion, has the same sign as r²SCAN+rVV10."}], "rate_constants": {"about": "log₁₀ of rates in s⁻¹ over one saddle at one site, by harmonic transition-state theory. Each takes its method's energies, and r²SCAN+rVV10's quantum vibrations of the atoms that the zero-point terms cover, with those under 50 cm⁻¹ raised to that. The spread is that of the methods with dispersion. It isn't the whole error, since tunnelling, other paths, anharmonic motion and the other atoms' entropy are left out. None is given where a barrier is too low for the theory, or from a molecule that the method binds by under 3kT. They haven't been checked against measurements, and aren't rates of growth or etching.", "tables": [{"of": "From the gas over the saddle. It's for a free site and an ideal gas at 1 Torr, and holds while adsorbed molecules mostly desorb again. None is given where they would mostly fill the site. The products lie above this saddle, so the whole step can be far slower.", "rates": [{"celsius": 600, "log10_per_second": {"r²SCAN+rVV10": null, "HSE06-D3(BJ)": null, "rev-vdW-DF2": 4.7, "RPBE": 2.2, "ωB97M-V": null}}]}, {"of": "From the adsorbed complex over the saddle. The molecule can desorb instead, so this doesn't rank gases by how readily they react. The products lie above this saddle, so the whole step can be far slower.", "rates": [{"celsius": 25, "log10_per_second": {"r²SCAN+rVV10": 6.9, "HSE06-D3(BJ)": 7.1, "rev-vdW-DF2": 7.0, "RPBE": 7.9, "ωB97M-V": 8.2}, "spread_in_decades": 1.3}, {"celsius": 250, "log10_per_second": {"r²SCAN+rVV10": 9.6, "HSE06-D3(BJ)": 9.7, "rev-vdW-DF2": 9.7, "RPBE": 10.2, "ωB97M-V": 10.3}, "spread_in_decades": 0.7}, {"celsius": 600, "log10_per_second": {"r²SCAN+rVV10": 11.1, "HSE06-D3(BJ)": 11.1, "rev-vdW-DF2": 11.1, "RPBE": null, "ωB97M-V": 11.5}, "spread_in_decades": 0.4}]}, {"of": "Backwards from the path's end over the saddle. The molecule can desorb instead, so this doesn't rank gases by how readily they react.", "rates": [{"celsius": 25, "log10_per_second": {"r²SCAN+rVV10": 5.9, "HSE06-D3(BJ)": 5.1, "rev-vdW-DF2": 7.1, "RPBE": null, "ωB97M-V": 6.6}, "spread_in_decades": 2.0}, {"celsius": 250, "log10_per_second": {"r²SCAN+rVV10": 9.1, "HSE06-D3(BJ)": 8.6, "rev-vdW-DF2": 9.8, "RPBE": null, "ωB97M-V": 9.5}, "spread_in_decades": 1.2}, {"celsius": 600, "log10_per_second": {"r²SCAN+rVV10": 10.8, "HSE06-D3(BJ)": 10.5, "rev-vdW-DF2": 11.2, "RPBE": null, "ωB97M-V": 11.1}, "spread_in_decades": 0.7}]}]}, "notes": ["In the potential, 8 of the 10 paths that were found reached the product with no saddle.", "DFT's first path had no barrier, and ended on the surface, before anything left, at -0.99 eV from the reactants apart in r²SCAN+rVV10. It then tried the proposed paths whose products the potential put lower. This record gives the second path. The first's reaction energy, with any further reactions, is +0.15 eV."], "states": {"about": "All of these are r²SCAN+rVV10's, unless a key names another method. An atom's number is its place in the cell, and a bonded neighbour is any atom within about 1.3 times the sum of the covalent radii, which at a saddle can be a mere contact. Energies count from the surface before the step, with any arriving gas far away. An imaginary wavenumber is from DFT's curvature along a direction that the optimiser's model gave, so its size is a lower limit. Stiff vibrations are the harmonic ones above 1300 cm⁻¹, of the atoms around the reacting bonds alone. A slab's gap and edges are those of the whole thin slab at its k-points, surface states and underside included, so they aren't the material's own. Where a molecule has no bound empty level, its LUMO is a state of its box. The dipole is the whole cell's, and is positive where its positive end is on top.", "in_order": [{"state": "the surface before the step", "is": "a minimum", "lengths_Å": {"O106–Zr82": 2.21, "O106–Zr99": 2.15}, "stiff_vibrations_per_cm": [3570], "bonded_neighbours_Å": {"Zr82": "O85 2.07, O103 2.08, O76 2.19, O75 2.20, O64 2.21, O106 2.21, O79 2.21", "Zr99": "O75 2.01, O96 2.04, O78 2.13, O106 2.15, O105 2.20, O102 2.27", "O106": "H110 0.97, Zr99 2.15, Zr82 2.21"}, "bader_charges_e": {"Zr82": 2.68, "Zr99": 2.68, "O106": -1.3}, "gap_eV": {"r²SCAN+rVV10": 4.08, "HSE06-D3(BJ)": 5.1}, "band_edges_from_the_vacuum_eV": {"r²SCAN+rVV10": {"highest_filled": -7.15, "lowest_empty": -3.06}, "HSE06-D3(BJ)": {"highest_filled": -7.77, "lowest_empty": -2.67}}, "dipole_e_Å": -0.26}, {"state": "the arriving gas", "is": "a molecule of HCl", "lengths_Å": {"Cl111–H112": 1.28}, "stiff_vibrations_per_cm": [2974], "bonded_neighbours_Å": {"Cl111": "H112 1.28", "H112": "Cl111 1.28"}, "bader_charges_e": {"Cl111": -0.29, "H112": 0.29}, "homo_lumo_gap_eV": {"r²SCAN+rVV10": 7.77, "HSE06-D3(BJ)": 8.29}}, {"state": "the adsorbed complex", "is": "a minimum off the path, the lowest that was found with the gas whole, which may lie at another site", "energy_eV": -0.78, "lengths_Å": {"Cl111–H112": 1.4, "Cl111–Zr93": 2.76, "H112–Cl109": 1.77}, "stiff_vibrations_per_cm": [1642, 3677], "bonded_neighbours_Å": {"Zr93": "O72 2.08, O86 2.10, O105 2.11, O96 2.17, O81 2.23, O100 2.30, Cl111 2.76", "Cl109": "Zr88 2.63", "Cl111": "H112 1.40, Zr93 2.76", "H112": "Cl111 1.40"}, "bader_charges_e": {"Zr93": 2.67, "Cl109": -0.66, "Cl111": -0.49, "H112": 0.41, "sum over the atoms from the gas": -0.08}, "gap_eV": {"r²SCAN+rVV10": 4.17, "HSE06-D3(BJ)": 5.26}, "dipole_e_Å": -0.22, "other_bonds_since_the_reactants": "Zr93–Cl111 formed"}, {"state": "the path's start", "is": "a minimum", "energy_eV": -0.45, "lengths_Å": {"Zr99–Cl111": 2.9, "O106–H112": 2.74, "Cl111–H112": 1.29, "O106–Zr82": 2.18, "O106–Zr99": 2.18}}, {"state": "the saddle", "is": "a saddle", "energy_eV": -0.44, "lengths_Å": {"Zr99–Cl111": 2.92, "O106–H112": 1.91, "Cl111–H112": 1.31, "O106–Zr82": 2.2, "O106–Zr99": 2.23}, "angles_deg": {"H112–Cl111–Zr99": 71, "O106–Zr99–Cl111": 68, "Cl111–H112–O106": 132, "Zr82–O106–H112": 155, "Zr99–O106–H112": 84}, "imaginary_wavenumber_per_cm": 40, "stiff_vibrations_per_cm": [2593, 3474], "bonded_neighbours_Å": {"Zr82": "O85 2.07, O103 2.09, O76 2.19, O106 2.20, O64 2.20, O75 2.20, O79 2.22", "Zr99": "O96 2.03, O75 2.04, O78 2.12, O105 2.20, O106 2.23, O102 2.29, Cl111 2.92", "O106": "H110 0.98, Zr82 2.20, Zr99 2.23", "Cl111": "H112 1.31, Zr99 2.92", "H112": "Cl111 1.31"}, "bader_charges_e": {"Zr82": 2.68, "Zr99": 2.67, "O106": -1.3, "Cl111": -0.37, "H112": 0.38}, "gap_eV": {"r²SCAN+rVV10": 4.07, "HSE06-D3(BJ)": 5.09}, "dipole_e_Å": -0.2}, {"state": "the path's end", "is": "a minimum", "energy_eV": -0.96, "lengths_Å": {"Zr99–Cl111": 2.49, "O106–H112": 0.97, "Cl111–H112": 2.41, "O106–Zr82": 2.32, "O106–Zr99": 2.48}, "stiff_vibrations_per_cm": [1623, 2842, 3639], "bonded_neighbours_Å": {"Zr82": "O85 2.07, O103 2.09, O76 2.14, O64 2.15, O75 2.15, O79 2.20, O106 2.32", "Zr99": "O96 2.05, O78 2.09, O75 2.14, O105 2.17, O102 2.31, O106 2.48, Cl111 2.49", "O106": "H112 0.97, H110 1.01, Zr82 2.32, Zr99 2.48", "Cl111": "Zr99 2.49", "H112": "O106 0.97"}, "bader_charges_e": {"Zr82": 2.67, "Zr99": 2.64, "O106": -1.28, "Cl111": -0.69, "H112": 0.64}, "gap_eV": {"r²SCAN+rVV10": 3.96, "HSE06-D3(BJ)": 4.97}, "dipole_e_Å": -0.47}, {"state": "the surface after the step", "is": "a minimum", "lengths_Å": {"Zr99–Cl111": 2.59}, "bonded_neighbours_Å": {"Zr82": "O85 2.06, O103 2.07, O76 2.16, O64 2.16, O79 2.18, O75 2.23, Cl111 2.69", "Zr99": "O75 2.00, O78 2.10, O96 2.13, O105 2.15, O102 2.23, Cl111 2.59", "Cl111": "Zr99 2.59, Zr82 2.69"}, "bader_charges_e": {"Zr82": 2.64, "Zr99": 2.64, "Cl111": -0.7}, "gap_eV": {"r²SCAN+rVV10": 4.03, "HSE06-D3(BJ)": 5.07}, "band_edges_from_the_vacuum_eV": {"r²SCAN+rVV10": {"highest_filled": -7.17, "lowest_empty": -3.13}, "HSE06-D3(BJ)": {"highest_filled": -7.81, "lowest_empty": -2.74}}, "dipole_e_Å": -0.29, "other_bonds_since_the_reactants": "Zr82–Cl111 and Zr98–Cl109 formed"}, {"state": "the leaving gas", "is": "a molecule of H₂O", "lengths_Å": {"O106–H112": 0.96}, "stiff_vibrations_per_cm": [1642, 3811, 3912], "bonded_neighbours_Å": {"O106": "H112 0.96, H110 0.96", "H112": "O106 0.96"}, "bader_charges_e": {"O106": -1.13, "H112": 0.57}, "homo_lumo_gap_eV": {"r²SCAN+rVV10": 7.22, "HSE06-D3(BJ)": 7.97}}]}, "structures": {"about": "Positions in Å of the reacting groups and the atoms that hold them, with the vacuum along +z. The minima and saddles are r²SCAN+rVV10's. The slab is periodic in its plane, so two bonded atoms may be printed a cell apart.", "the path's start": "O64 1.79 1.89 11.09; O75 -0.30 2.62 12.38; O76 2.58 -0.05 12.64; O78 -3.03 3.62 12.66; O79 2.44 3.74 12.89; Zr82 1.52 1.76 13.27; O85 0.27 0.19 13.77; O96 0.01 5.15 13.57; Zr99 -1.27 3.60 13.87; O102 -2.40 1.62 14.28; O103 3.31 1.72 14.35; O105 -2.35 5.48 14.33; O106 0.44 2.72 14.90; H110 0.93 3.38 15.43; Cl111 -1.93 3.72 16.70; H112 -1.40 2.57 16.93", "the saddle": "O64 1.79 1.89 11.09; O75 -0.29 2.62 12.39; O76 2.58 -0.05 12.63; O78 -3.03 3.63 12.66; O79 2.44 3.74 12.89; Zr82 1.53 1.76 13.27; O85 0.27 0.19 13.77; O96 0.01 5.14 13.58; Zr99 -1.29 3.60 13.87; O102 -2.39 1.63 14.25; O103 3.32 1.72 14.35; O105 -2.36 5.47 14.33; O106 0.47 2.72 14.93; H110 0.98 3.43 15.36; Cl111 -1.70 3.54 16.76; H112 -0.69 2.76 16.45", "the path's end": "O64 1.81 1.88 11.07; O75 -0.25 2.60 12.45; O76 2.59 -0.06 12.61; O78 -3.04 3.64 12.68; O79 2.43 3.72 12.90; Zr82 1.57 1.72 13.21; O85 0.31 0.21 13.86; O96 0.01 5.13 13.63; Zr99 -1.37 3.65 13.94; O102 -2.37 1.57 14.15; O103 3.33 1.70 14.34; O105 -2.38 5.54 14.27; O106 0.65 2.76 15.06; H110 1.08 3.59 15.46; Cl111 -1.83 3.49 16.39; H112 0.20 2.32 15.80"}, "notes_on_the_results": {"doubts": ["By the surface after the step, Zr98–Cl109 formed too. The equation doesn't show that, and the energies include it.", "In the adsorbed complex, from which the barrier counts, the gas is bonded to Zr93 and not to the reacting site. It binds there by 0.78 eV in r²SCAN+rVV10, so much of that value may be its release, and not the reaction's own barrier."]}, "run_times": ["search for the lowest product with the learned potential PET-MAD and D3(BJ), 2 runs (110 to 112 atoms): 372 to 442 s each on 16 vCPUs (AMD EPYC).", "r²SCAN+rVV10 relaxation, with the learned potential PET-MAD choosing the steps, 14 runs (108 to 112 atoms): 39 to 220 s each on 16 vCPUs (AMD EPYC, AMD EPYC 9755, Intel Xeon, Intel Xeon 6975P-C).", "r²SCAN+rVV10 single point, with a search for lower electronic states, 19 runs (108 to 112 atoms): 65 to 196 s each on 16 vCPUs (AMD EPYC, AMD EPYC 9755, Intel Xeon, Intel Xeon 6975P-C).", "r²SCAN+rVV10 relaxation of a molecule in the DFT code, with the learned potential PET-MAD choosing the steps, 3 runs (2 to 3 atoms): 11 to 33 s each on 8 vCPUs (AMD EPYC, Intel Xeon).", "r²SCAN+rVV10 single point of a molecule in the DFT code, with a search for lower electronic states, 3 runs (2 to 3 atoms): 15 to 29 s each on 8 vCPUs (AMD EPYC, Intel Xeon).", "relaxations with the learned potential PET-MAD and D3(BJ), 2 runs (109 to 110 atoms): 175 to 281 s each on 8 vCPUs (AMD EPYC).", "search for the step's paths with the learned potential PET-MAD and D3(BJ) (112 atoms): 1,270 s on 16 vCPUs (AMD EPYC).", "starts for a second search with the learned potential PET-MAD and D3(BJ) (112 atoms): 313 s on 8 vCPUs (AMD EPYC).", "searches for saddles and their ends with a learned potential, and not DFT (112 atoms): 53 s on one shared H100.", "single points on a second search's paths with the learned potential PET-MAD and D3(BJ) (112 atoms): 219 s on 4 vCPUs (AMD EPYC).", "r²SCAN+rVV10 search for saddles and their ends in the DFT code, with the learned potential PET-MAD choosing the steps, 2 runs (112 atoms): 323 to 1,168 s each on 16 vCPUs (AMD EPYC).", "first guesses at the step's saddles with the learned potential PET-MAD and D3(BJ) (112 atoms): 193 s on 16 vCPUs (Intel Xeon).", "relaxations with a learned potential, and not DFT (109 atoms): 39 s on one shared H100.", "checks of the proposed structures with the learned potential PET-MAD and D3(BJ) (112 atoms): 43 s on 8 vCPUs (AMD EPYC).", "rev-vdW-DF2 single point, with a search for lower electronic states, 3 runs (109 to 110 atoms): 49 to 95 s each on 16 vCPUs (AMD EPYC, AMD EPYC 9755, Intel Xeon 6975P-C).", "RPBE single point, with a search for lower electronic states, 3 runs (109 to 110 atoms): 37 to 60 s each on 16 vCPUs (AMD EPYC, AMD EPYC 9755, Intel Xeon 6975P-C).", "HSE06-D3(BJ) single point, with a search for lower electronic states, 2 runs (109 to 110 atoms): 16 to 19 s each on one H100.", "ωB97M-V single point, with a search for lower electronic states, 2 runs (109 to 110 atoms): 43 to 44 s each on one H100.", "rev-vdW-DF2 single point of a molecule in the DFT code, with a search for lower electronic states, 3 runs (2 to 3 atoms): 12 to 18 s each on 8 vCPUs (AMD EPYC, Intel Xeon).", "RPBE single point of a molecule in the DFT code, with a search for lower electronic states, 3 runs (2 to 3 atoms): 6 to 10 s each on 8 vCPUs (AMD EPYC, Intel Xeon).", "HSE06-D3(BJ) single point of a molecule in the DFT code, with a search for lower electronic states, 3 runs (2 to 3 atoms): 14 to 18 s each on 8 vCPUs (AMD EPYC, Intel Xeon).", "ωB97M-V single point of a molecule in the DFT code, with a search for lower electronic states, 3 runs (2 to 3 atoms): 33 to 70 s each on 8 vCPUs (AMD EPYC, Intel Xeon).", "HSE06-D3(BJ) single point, with a search for lower electronic states (110 atoms): 19 s on one H200.", "ωB97M-V single point, with a search for lower electronic states (110 atoms): 38 s on one H200.", "rev-vdW-DF2 single points on 3 structures in the DFT code, with a search for lower electronic states (112 atoms): 251 s on 16 vCPUs (AMD EPYC 9755).", "RPBE single points on 3 structures in the DFT code, with a search for lower electronic states (112 atoms): 164 s on 16 vCPUs (AMD EPYC 9755).", "HSE06-D3(BJ) single points on 3 structures in the DFT code, with a search for lower electronic states (112 atoms): 48 s on one H100.", "ωB97M-V single points on 3 structures in the DFT code, with a search for lower electronic states (112 atoms): 136 s on one H100.", "r²SCAN+rVV10 force constants by finite differences in the DFT code, 9 runs (109 to 112 atoms): 391 to 1,590 s each on 16 vCPUs (AMD EPYC, AMD EPYC 9755, Intel Xeon).", "r²SCAN+rVV10 force constants by finite differences in the DFT code, 3 runs (2 to 3 atoms): 27 to 71 s each on 8 vCPUs (AMD EPYC, Intel Xeon).", "rev-vdW-DF2 single points on 4 structures in the DFT code, with a search for lower electronic states (112 atoms): 321 s on 16 vCPUs (AMD EPYC 9755).", "RPBE single points on 4 structures in the DFT code, with a search for lower electronic states (112 atoms): 269 s on 16 vCPUs (AMD EPYC 9755).", "HSE06-D3(BJ) single points on 4 structures in the DFT code, with a search for lower electronic states (112 atoms): 69 s on one H100.", "ωB97M-V single points on 4 structures in the DFT code, with a search for lower electronic states (112 atoms): 185 s on one H100."]}